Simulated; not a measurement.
{"formula": "C14H13N3O", "space_group": "P2_1", "property": "band gap", "method": {"name": "HSE06, without phonons or spin–orbit coupling, but for the values that name the coupling", "program": "dft", "known_error": ""}, "notes": ["Coordinates of k are in the reciprocal axes of the conventional cell."], "caution": "The crystal's structure or ground state is in some doubt; see the notes after the results.", "values": {"band_gap_eV": 3.61, "gap_type": "direct", "valence_top_at": "zone-boundary point k = (0.5, 0, 0)", "conduction_bottom_at": "zone-boundary point k = (0.5, 0, 0)", "least_direct_gap_eV": 3.61, "band_gap_with_spin_orbit_eV": 3.61}, "structure": {"cell": {"a": 6.194, "b": 9.009, "c": 10.614, "beta": 103.32}, "sites": [["C", "2a", 0.082, 0, 0.1608], ["C", "2a", -0.0429, 0.5381, 0.9698], ["C", "2a", -0.0062, 0.6181, 0.4655], ["C", "2a", 0.0749, 0.4109, 0.8005], ["C", "2a", 0.0951, 0.5921, 0.3621], ["C", "2a", 0.1465, 0.4907, 0.0569], ["C", "2a", 0.2838, 0.0575, 0.2542], ["C", "2a", 0.1044, 0.7103, 0.5624], ["C", "2a", 0.2642, 0.36, 0.8876], ["C", "2a", 0.3037, 0.4006, 0.018], ["C", "2a", 0.3031, 0.6568, 0.3587], ["C", "2a", 0.368, 0.7595, 0.9286], ["C", "2a", 0.3129, 0.7743, 0.56], ["C", "2a", 0.4157, 0.7486, 0.46], ["H", "2a", 0.1663, 0.0703, 0.534], ["H", "2a", 0.1579, 0.1079, 0.9942], ["H", "2a", 0.0502, 0.3807, 0.6992], ["H", "2a", 0.2847, 0.0252, 0.3532], ["H", "2a", 0.0299, 0.7376, 0.6424], ["H", "2a", 0.2406, 0.7359, 0.8421], ["H", "2a", 0.4367, 1.0152, 0.2322], ["H", "2a", 0.2927, 0.1785, 0.25], ["H", "2a", 0.2927, 0.8099, 1.0018], ["H", "2a", 0.4527, 0.6573, 0.9672], ["H", "2a", 0.3793, 0.2883, 0.8535], ["H", "2a", 0.4264, 0.2993, 0.5423], ["H", "2a", 0.3912, 0.846, 0.6397], ["O", "2a", 0.4811, 0.3592, 0.1103], ["N", "2a", 0.0199, 0.5163, 0.2512], ["N", "2a", 0.1789, 0.538, 0.1878], ["N", "2a", 0.3522, 0.6205, 0.245]], "relaxed_in": "r²SCAN+rVV10", "starting_structure": "a measured one from the Crystallography Open Database"}, "ground_state": {"method": "r²SCAN+rVV10", "program": "dft", "energy_above_hull_meV_per_atom": 246, "band_gap_eV": 2.84, "magnetic_order": "none"}, "notes_on_the_results": {"notes": ["Spin–orbit coupling doesn't change the gap in r²SCAN on this structure, and so is taken not to change HSE06's.", "The remaining notes are on the crystal's structure and ground state.", "The crystal's relaxation moved far from the starting structure.", "Its volume ends 9% smaller and its cell's a ends 13% shorter than in the measured structure from which it began. The calculation leaves out thermal and zero-point expansion."]}, "run_times": {"this_property": ["HSE06 single point with band energies (62 atoms, 20 k-points, bands at 6 k-points): 37 s on 32 vCPUs (Intel Xeon).", "r²SCAN single point, 2 runs (62 atoms): 8 s (20 k-points) and 17 s (60 k-points) on 16 vCPUs (AMD EPYC).", "r²SCAN single point with band energies, 3 runs (62 atoms, 20 k-points): from 11 s (bands at 10 k-points) to 57 s (bands at 69 k-points) on 16 vCPUs, summing to 89 s.", "r²SCAN+SOC single point with band energies (62 atoms, 20 k-points, with a search for the band edges over many further k-points): 83 s on 16 vCPUs (AMD EPYC).", "Together these used 72 vCPU-minutes.", "Of these, the runs added for a study of the band edges with spin–orbit coupling (methods run: r²SCAN, r²SCAN+SOC) used 53 vCPU-minutes.", "A calculation may also rest on runs that weren't added for it."]}}